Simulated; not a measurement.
{"formula": "Sr2SiO4", "space_group": "P2_1/m", "property": "band gap under pressure", "method": {"name": "r²SCAN, from cells of slightly less and more volume with the shape and atoms relaxed, at 0 K", "program": "dft", "known_error": "In our tests of r²SCAN on nine mostly stiff crystals without moments, the gap's dE/d ln V was on average 1.0 eV from the measured one and its dE/dP 7 meV per GPa, though a soft crystal's error per GPa can be many times that."}, "notes": ["The remaining notes are on the crystal's structure and ground state.", "The gap in r²SCAN is typically 20 to 30% too narrow, by our tests."], "caution": "Some of these results are doubtful; see the notes after them.", "values": {"gap_slope_with_pressure_meV_per_GPa": 100, "gap_slope_with_log_volume_eV": -5.4, "least_direct_gap_slope_with_log_volume_eV": -6.14, "hydrostatic_bulk_modulus_GPa": 53.9}, "structure": {"cell": {"a": 5.193, "b": 5.738, "c": 6.986, "beta": 105.86}, "sites": [["Sr", "2e", 0.1115, 0.25, 0.1089], ["Sr", "2e", 0.7939, 0.25, 0.502], ["Si", "2e", 0.3655, 0.25, 0.7322], ["O", "2e", 0.3041, 0.25, 0.4838], ["O", "2e", 0.687, 0.25, 0.8239], ["O", "4f", 0.2063, 0.0237, 0.784]], "relaxed_in": "r²SCAN", "starting_structure": "a calculated one from the Alexandria database"}, "ground_state": {"method": "r²SCAN", "program": "dft", "energy_above_hull_meV_per_atom": 97, "band_gap_eV": 4.99, "magnetic_order": "none"}, "notes_on_the_results": {"notes": ["With 2% less and more volume (steps of 0.02 in ln V), and the shape and atoms relaxed, the pressure changes by +1.16 and −0.99 GPa, which is a bulk modulus of 53.9 GPa. Each 1% of volume changes a by 0.36%, b by 0.65% and c by −0.05%, and the angles too.", "The r²SCAN gap changes by +112 meV when squeezed and by −104 meV when stretched, so dE/d ln V is −5.40 eV and dE/dP is 100.1 meV per GPa.", "The least direct gap changes by +128 meV when squeezed and by −117 meV when stretched, so its dE/d ln V is −6.14 eV and its dE/dP is 114.0 meV per GPa.", "Its elastic constants didn't settle whether the structure is mechanically stable, and these results are for it with its symmetry kept.", "The remaining notes are on the crystal's structure and ground state.", "The crystal lies 97 meV per atom above another structure of this formula, one from the Materials Project in space group P2_1/c."]}, "run_times": {"this_property": ["r²SCAN relaxation in a fixed cell, 7 runs (14 atoms, 200 k-points): from 7 s (2 steps) to 23 s (4 steps) on 16 vCPUs, summing to 90 s.", "r²SCAN single point with band energies, 3 runs (14 atoms, 48 k-points): from 5 s (bands at 75 k-points) to 8 s (bands at 69 k-points) on 16 vCPUs, summing to 19 s.", "Together these used 29 vCPU-minutes."]}}